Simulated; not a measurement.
{"formula": "RbDyO2", "space_group": "R-3m", "property": "point defect", "of": {"defect": "Dy on Rb's site"}, "method": {"name": "HSE06 supercell at one k-point, with the atoms held where r²SCAN left them after a search in PBEsol, and corrected for its size, with the 4f electrons of Dy held in the core, as many as Dy³⁺ has", "program": "VASP 6.6.1, with our DFT code for the band gap and the permittivities, and pydefect 0.10.1 for the correction", "known_error": "This sort of defect wasn't checked systematically, but donors' levels deeper than 0.1 eV were 0.3 eV from measured ones on average, and anion vacancies' 0.5 eV; any level at which the 4f shell of Dy gains or loses an electron is missing, and so is any charge that needs one."}, "notes": ["Charges from +2 to −2 were calculated, in a supercell of 48 atoms whose images lie 9.7 Å apart. There, at one mean-value k-point, away from Γ, VASP relaxed 26 defect structures with PBEsol, and then, with r²SCAN, the best at each charge that the defect held. A relaxation stops, often at its first step in the second functional, once it is predicted to gain under 4 meV more in the first or 8 meV in the second, and that gain is counted. One that runs out of steps may have up to 50 meV left. The size correction (after Kumagai and Oba) uses a static permittivity of 10.0 to 17.0 by axis.", "Each charge's spin was chosen at a k-point that splits degenerate levels, and in PBEsol unless another came close there, so a higher one may be the true one. Only the nearest neighbours are listed, so longer bonds may be left out.", "The remaining notes are on the crystal's structure and ground state.", "Dy is calculated as trivalent, with its 4f electrons held in the core, so their moment and levels are left out. Its PAW file is pslibrary's, regenerated with an added f projector that was set by agreement with VASP.", "The gap in r²SCAN is usually too narrow, but the 4f levels that are left out, above all Pr's and Tb's, can really lie inside a wide gap, and make the real one narrower still."], "caution": "Some of these results are doubtful; see the notes after them.", "structure": {"cell": {"a": 3.478, "c": 19.527}, "sites": [["Rb", "3a", 0, 0, 0], ["Dy", "3b", 0, 0, 0.5], ["O", "6c", 0, 0, 0.2253]], "relaxed_in": "r²SCAN", "starting_structure": "a measured one from the Crystallography Open Database"}, "values": {"host_band_gap_eV": 5.08, "stable_charges": null, "transition_levels": [{"charges": "+2/+1", "above_valence_band_eV": null, "below_conduction_band_eV": null}, {"charges": "+1/0", "above_valence_band_eV": null, "below_conduction_band_eV": null}, {"charges": "0/-1", "above_valence_band_eV": null, "below_conduction_band_eV": null}]}, "ground_state": {"method": "r²SCAN", "program": "our DFT code", "energy_above_hull_meV_per_atom": 0, "magnetic_order_without_4f_moments": "none"}, "notes_on_the_results": {"notes": ["VASP then ran HSE06 on five of the defect's structures and on the perfect cell, with the atoms held. Those are the states that were stable in r²SCAN or might become so, and the hybrid hasn't tested any other charge. The valence-band top is the perfect cell's highest level, moved by r²SCAN's step from its k-point to the true top, and the gap of 5.1 eV is HSE06's by our DFT code. The 4f electrons of Dy are held in the core, so any band edge, level or trapping that they would bring is left out.", "As the Fermi level rises through the gap, the defect's charge seems to go from +2 to +1, then 0, then −1. (+2/+1) isn't settled: at a charge of +1, the study in r²SCAN, with self-interaction taken out, traps its electron, and the hybrid binds it less than that study does, and by under 0.6 eV if at all, on a structure from that study. Whatever that state's energy, the charges +2 and 0 cross 4.74 eV above the valence-band top and 0.34 eV below the conduction-band bottom. (+1/0) isn't settled: at a charge of +1, the study in r²SCAN, with self-interaction taken out, traps its electron, and the hybrid binds it less than that study does, and by under 0.6 eV if at all, on a structure from that study. The charge of 0 may not be stable at all, since the state at a charge of +1 may lie lower. (0/−1) isn't settled, and came out 4.96 eV above the valence-band top and 0.12 eV below the conduction-band bottom.", "Counting from the valence-band top, the study from r²SCAN's energies, in the same gap, has (+2/+1) at 4.33 eV; (+1/−1) unsettled at 4.98 eV. That study's energy at a charge of +1 isn't plain r²SCAN's, whose self-interaction tends to spread a carrier. The trapped electron's energy is taken from its orbital, as calculated in the same structure without that carrier.", "At a charge of +2, it has 5 O at 2.18 to 3.07 Å and 4 Rb at 3.56 Å, where Rb had 6 O at 2.91 Å and 6 Rb at 3.48 Å (of which 2 Rb are now 3.71 Å away and 1 O is now 3.13 Å away), and lies 0.4 Å off the site. At a charge of 0, with two unpaired electrons and 57% of the atoms' spin on one Dy, it has 6 O at 2.46 to 3.01 Å and 6 Rb at 3.46 to 3.59 Å, where Rb had 6 O at 2.91 Å and 6 Rb at 3.48 Å. At a charge of −1, with three unpaired electrons and 54% of the atoms' spin on one Dy, it has 6 O at 2.79 to 2.87 Å and 6 Rb at 3.48 to 3.51 Å, where Rb had 6 O at 2.91 Å and 6 Rb at 3.48 Å.", "With self-interaction taken out, the study in r²SCAN traps an electron 0.75 eV from the conduction-band bottom, at a charge of +1. Methods can differ by half an eV or more on such a carrier, even on one structure.", "These further numbers aren't settled. A state at a charge of +1 isn't counted, since a carrier is bound less than in r²SCAN with its self-interaction taken out. If it is counted, then by HSE06's own states, at +2, +1, 0 and −1, (+2/+1) lies 0.41 eV below the conduction-band bottom, and (+1/0) lies 0.27 eV below the conduction-band bottom.", "HSE06 often makes so wide a gap too narrow, by a few tenths of an eV or, in the widest, by over 2 eV, so levels may lie further from one edge or both than is given, and one just inside the true gap may be missed.", "Another form of this crystal is 2 meV per atom lower, so this one may be unstable to a distortion that this supercell can't hold."]}, "run_times": {"this_property": ["Our DFT code, r²SCAN single point (4 atoms, 196 k-points): 5 s on 4 vCPUs (AMD EPYC).", "Our DFT code, HSE06 single point with band energies (4 atoms, 81 k-points, bands at 2 k-points): 19 s on 16 vCPUs (AMD EPYC).", "Our DFT code, r²SCAN single point with band energies (4 atoms, 432 k-points, bands at 4 k-points): 7 s on 4 vCPUs (AMD EPYC).", "Our DFT code, r²SCAN DFPT Γ-point phonons, permittivity and Born charges with their ground state (4 atoms, 196 k-points, 256-point k-mesh for the field's response in a reduced basis, 672-point k-mesh for the sum of the electric susceptibility): 99 s on 4 vCPUs (Intel Xeon 6975P-C).", "pydefect, finite-size charge corrections, 35 runs: 2 to 5 s each on 4 vCPUs (AMD EPYC), summing to 94 s.", "Its runs, timed or not, include those on the perfect crystal, and the semilocal search for the defect's structures."]}}